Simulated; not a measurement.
{"subject": "Segregation of P in place of Si to the coincidence interface of C54 TiSi2(001) with bcc Ta(110)", "series": ["Guests in place of Si at the coincidence interface of C54 TiSi2(001) with bcc Ta(110), in which the guest changes", "P in place of Si at the interfaces of TiSi2 (C54), in which the other material or the faces that meet changes"], "method": "Plane-wave PAW r²SCAN, at a cutoff of 360 eV, with no spin–orbit coupling, zero-point energy or entropy. The periodic cell has 168 sites and one guest for every 1.18 nm² of the interface, 8.2 Å from its images. Its size is fixed, and its second interface, whose atoms are held, is 13.0 Å away across the TiSi2. The learned potential PET-MAD proposed forms at the interface from 108 starts. r²SCAN relaxed 12 of those forms, mostly the likeliest to be lowest. The perfect crystal, in a cell of 96 sites, was searched likewise. Throughout, the perfect crystal included, the guest replaces one Si atom. It may prefer another sort of site, which isn't compared here. A guest beside a vacancy wasn't tried, and a large one may lie lower there. Nor was it tried on the sites of the Ta or inside that, where it may lie lower. Relaxations ran to 0.015 eV/Å, looser than the program's default, on 3 k-points with a Gaussian smearing of 0.25 eV. Each energy is a single point on 22 k-points, at a smearing of 0.15 eV, with a search for lower electronic states, extrapolated to no smearing. In those the program solves a few k-points and interpolates to the rest, which isn't its default, and the search's trials take a coarser mesh. The other cells' meshes are about as dense. The other methods are such single points on r²SCAN's lowest structures, scaled to their own volume of TiSi2: PBEsol (330 eV, lengths × 0.996) and RPBE (330 eV, lengths × 1.0114). Neighbours are an element's atoms up to 1.25 times as far as its nearest. A segregation energy is a form's energy less that of the guest's lowest form in the perfect crystal, so a negative one means that the interface binds it. Whether the guest would dissolve or precipitate isn't tested.", "known_errors": "In our tests on 6 cases at interfaces, twice the area moved the lowest segregation energy by 0.04 eV on average (8% of the mean size, and at most 0.11 eV), and the change in the work of separation by 0.07 eV on average (8% of the mean size, and at most 0.18 eV). Harder searches on other potentials found a form over 0.05 eV lower, in the bulk or at the interface, in none of 20 random cases, and on the faces in 4 of 20. None of those tests had a compound wire or SiO2. ", "lab_check": "Too few measurements could be compared to pass or fail our segregation energies at interfaces. Against the only one, a loosely measured enthalpy at Al's interface with Al₂O₃, r²SCAN bound the guest too weakly, by 57% of the measured size.", "clean_interface": {"method": "r²SCAN", "surface_cells_of_wire_and_partner": [6, 15], "angle_between_their_shortest_lattice_vectors_deg": 10.7, "wire_strain_percent": 0, "partner_principal_strains_percent": [1.6, 0.2], "wire_thickness_A": 13.0, "partner_thickness_A": 9.3, "wire_atoms_in_a_full_layer": 18, "wire_atoms_added_at_the_interface": 0, "wires_outer_layers": [{"atoms": 18, "spacing_from_the_partners_first_layer_A": 2.25}], "pairs_across_the_interface": {"Si-Ta": {"shortest_A": 2.52, "within_3.37_A": {"pairs_per_nm2": 28.8, "mean_A": 2.77}}, "Ti-Ta": {"shortest_A": 2.63, "within_3.96_A": {"pairs_per_nm2": 22.9, "mean_A": 3.26}}}, "work_of_separation_J_m2": 3.99, "work_of_adhesion_against_a_perfect_face_J_m2": 3.99, "work_of_parting_one_layer_within_the_wire_J_m2": 2.99, "found_by": "learned potentials' searches over translations and the number of the wire's formula units, with the lowest forms relaxed in r²SCAN. The orientation and termination were chosen, and the interface was kept sharp."}, "in_the_perfect_crystal": [{"form": "in place of Si", "r²SCAN": {"site_without_the_guest": {"neighbours": "5 Si at a mean 2.66 Å and 5 Ti at a mean 2.67 Å", "Voronoi_volume_A3": 13.9}, "guest_to_neighbours_A": {"Ti": [2.5, 2.5, 2.69, 2.69, 2.76], "Si": [2.53, 2.54, 2.66, 2.88, 2.88]}, "guest_Voronoi_volume_A3": 13.9, "largest_move_of_the_host_A": 0.07, "guest_Bader_charge_e": -1.16}}], "at_the_interface": [{"form": "in place of Si, 1.0 Å from the plane (the roomiest site)", "such_places_per_nm2": 0.85, "r²SCAN": {"site_without_the_guest": {"neighbours": "3 Ta at a mean 2.74 Å, 4 Ti at a mean 2.79 Å and 6 Si at a mean 3.12 Å", "Voronoi_volume_A3": 16.3}, "guest_off_that_site_A": 0.45, "guest_to_neighbours_A": {"Ti": [2.52, 2.55, 2.58], "Ta": [2.55, 2.58, 2.65], "Si": [3.19, 3.2, 3.21, 3.38, 3.44, 3.45, 3.57, 3.98]}, "guest_Voronoi_volume_A3": 16.5, "largest_move_of_the_host_A": 0.27, "guest_Bader_charge_e": -1.39, "segregation_energy_eV": -0.32}}, {"form": "in place of Si, 0.8 Å from the plane", "such_places_per_nm2": 0.85, "r²SCAN": {"site_without_the_guest": {"neighbours": "4 Si at a mean 2.86 Å, 4 Ta at a mean 2.82 Å and 3 Ti at a mean 2.63 Å", "Voronoi_volume_A3": 15.4}, "guest_to_neighbours_A": {"Si": [2.44], "Ta": [2.45, 2.61, 2.85, 2.9], "Ti": [2.48, 2.58, 2.74]}, "guest_Voronoi_volume_A3": 15.5, "largest_move_of_the_host_A": 0.17, "guest_Bader_charge_e": -1.41, "segregation_energy_eV": -0.26}}, {"form": "in place of Si, 0.7 Å from the plane", "such_places_per_nm2": 0.85, "r²SCAN": {"site_without_the_guest": {"neighbours": "2 Si at a mean 2.67 Å, 4 Ti at a mean 2.66 Å and 4 Ta at a mean 2.77 Å", "Voronoi_volume_A3": 14.8}, "guest_to_neighbours_A": {"Ta": [2.48, 2.64, 2.72, 3.0], "Ti": [2.51, 2.61, 2.62, 2.77], "Si": [2.52, 3.07]}, "guest_Voronoi_volume_A3": 14.6, "largest_move_of_the_host_A": 0.13, "guest_Bader_charge_e": -1.52, "segregation_energy_eV": -0.23}}, {"form": "in place of Si, 3.5 Å from the plane", "such_places_per_nm2": 0.85, "r²SCAN": {"site_without_the_guest": {"neighbours": "5 Si at a mean 2.67 Å and 5 Ti at a mean 2.64 Å", "Voronoi_volume_A3": 14.1}, "guest_to_neighbours_A": {"Ti": [2.37, 2.39, 2.58, 2.76, 2.82], "Si": [2.41, 2.64, 2.71, 2.9, 3.01]}, "guest_Voronoi_volume_A3": 14.0, "largest_move_of_the_host_A": 0.09, "guest_Bader_charge_e": -1.29, "segregation_energy_eV": -0.22}}, {"form": "in place of Si, 3.2 Å from the plane", "such_places_per_nm2": 0.85, "r²SCAN": {"site_without_the_guest": {"neighbours": "5 Ti at a mean 2.66 Å and 5 Si at a mean 2.73 Å", "Voronoi_volume_A3": 14.5}, "guest_to_neighbours_A": {"Ti": [2.48, 2.51, 2.61, 2.65, 2.72], "Si": [2.48, 2.62, 2.92, 2.94, 3.04]}, "guest_Voronoi_volume_A3": 14.4, "largest_move_of_the_host_A": 0.12, "guest_Bader_charge_e": -1.22, "segregation_energy_eV": -0.21}}, {"form": "in place of Si, 1.1 Å from the plane", "such_places_per_nm2": 0.85, "r²SCAN": {"site_without_the_guest": {"neighbours": "4 Si at a mean 2.76 Å, 4 Ti at a mean 2.68 Å and 3 Ta at a mean 2.83 Å", "Voronoi_volume_A3": 14.7}, "guest_to_neighbours_A": {"Ti": [2.53, 2.55, 2.66, 2.73], "Si": [2.53, 2.77, 2.98, 3.06], "Ta": [2.58, 2.59, 3.2]}, "guest_Voronoi_volume_A3": 14.5, "largest_move_of_the_host_A": 0.11, "guest_Bader_charge_e": -1.35, "segregation_energy_eV": -0.18}}, {"form": "in place of Si, 1.6 Å from the plane (the tightest site)", "such_places_per_nm2": 0.85, "r²SCAN": {"site_without_the_guest": {"neighbours": "5 Si at a mean 2.56 Å, 4 Ti at a mean 2.69 Å and 1 Ta at a mean 2.52 Å", "Voronoi_volume_A3": 12.9}, "guest_to_neighbours_A": {"Si": [2.33, 2.56, 2.59, 2.61], "Ti": [2.38, 2.56, 2.65, 2.95], "Ta": [2.45]}, "guest_Voronoi_volume_A3": 12.8, "largest_move_of_the_host_A": 0.12, "guest_Bader_charge_e": -1.41, "segregation_energy_eV": -0.12}}], "lowest_form": {"segregation_energy_eV": {"r²SCAN": -0.32, "PBEsol": -0.14, "RPBE": -0.28}, "agreement": "The methods agree on the sign. In r²SCAN, PBEsol and RPBE the interface binds the guest. They span 0.18 eV, or 56% of the largest."}, "structure": {"about": "The lowest form at the interface, relaxed in r²SCAN, in Å, from the guest outwards. The interface is normal to z.", "cell": [[7.115, 4.132, 0.0], [-7.2, 12.397, 0.0], [-0.696, -0.147, 22.299]], "atoms": "P 0.00 0.00 0.00; Ti 1.09 -2.24 -0.38; Ta 0.06 1.66 1.93; Ti 1.77 1.81 -0.36; Ti 0.56 -0.38 -2.48; Ta -1.17 -1.34 1.87; Ta 1.70 -0.71 1.91; Si -0.40 3.16 -0.21; Si 3.16 -0.35 -0.41; Si -1.74 1.03 -2.50; Si -3.31 -0.69 0.09; Ti -2.88 1.82 -0.33; Si -1.52 -3.09 -0.06; Si 0.54 2.32 -2.50; Si -1.83 -2.00 -2.32; Ta -2.81 1.01 2.19; Si 2.96 0.98 -2.47; Si 0.48 -3.14 -2.61; Si 2.80 -1.89 -2.43; Ta 3.01 2.12 2.11; Ta 0.18 -3.77 1.96; Ta -0.58 0.19 4.30; Ti -4.02 -0.47 -2.49; Si 0.58 0.95 -4.63; Ti -1.84 3.70 -2.43; Ta -1.41 4.13 2.00; Si 1.69 4.47 -0.70; Ti 4.06 -2.71 -0.30; Ta 3.01 -3.19 2.20; Ti -1.80 -0.50 -4.54; Ta 4.52 -0.30 1.94; Ta 0.88 -2.24 4.30; Ta 2.25 0.74 4.35; Si 2.16 -4.52 0.20; Si 0.53 -1.84 -4.66; Ta 1.47 4.65 1.81; Si -4.22 2.31 -2.42; Ta 0.79 3.20 4.29; Si -3.03 4.51 -0.15; Ti 2.92 -0.47 -4.57; Si -1.87 2.29 -4.60; Si -0.65 -5.43 -0.09; Ta -2.06 2.66 4.35; Ta -1.95 -2.83 4.29; Ti -1.91 -4.64 -2.32; Ta -3.47 -0.39 4.36; Si 0.51 5.11 -2.61; Ti -0.67 5.72 -0.43; Si -1.75 -3.24 -4.53; Ta -4.21 3.59 1.97; Ti 2.77 -4.56 -2.47; Si 2.89 2.28 -4.60; Ti 0.53 3.68 -4.65; Ta 3.78 -1.67 4.35; Si -5.42 2.78 -0.16; Si -4.17 0.95 -4.57; Si 2.95 -3.19 -4.64; Si 0.43 -6.00 -2.39; Ti 0.56 -4.62 -4.62; Si 5.28 -3.23 -2.48; Ta 1.60 -6.21 2.21; Ta 5.91 -2.73 2.02; Ta 0.11 1.73 6.62; Ta -1.27 -1.32 6.60; Ta 1.58 -0.70 6.63; Ta 2.32 -4.77 4.35; Ta -4.93 2.05 4.31; Ta -0.53 -5.30 4.33; Si -0.60 -1.14 -6.77; Si 4.23 -5.40 -0.72; Si 1.71 0.17 -6.72; Ti -0.64 1.61 -6.76; Si -4.23 5.07 -2.46; Si -1.83 5.02 -4.68; Si -1.84 6.37 -2.64; Ta -0.66 5.66 4.30; Ti 1.65 -6.95 -0.34; Si 5.25 -1.86 -4.58; Ti -4.23 3.67 -4.59; Ta -2.79 1.13 6.62; Si -3.03 0.20 -6.65; Ta -2.78 6.67 1.79; Ti 1.74 -2.55 -6.79; Ta 0.09 7.19 2.00; Si 6.31 -4.06 -0.20; Ta -3.48 5.12 4.28; Si 1.78 3.00 -6.70; Ta 0.15 -3.76 6.60; Ta 2.95 2.26 6.68; Ti -2.99 -2.54 -6.69; Si -0.67 -3.94 -6.76; Ta 3.05 -3.18 6.57; Ta -1.38 4.18 6.59; Ta 5.15 -4.24 4.29; Ti -6.62 3.66 -2.43; Si -3.00 3.03 -6.72; Si 4.15 -1.15 -6.70; Si 0.47 6.47 -4.65; Ta 4.45 -0.19 6.62; Si 2.90 -5.98 -4.62; Si -0.68 4.36 -6.81; Ta 1.49 4.72 6.67; Ti 5.31 -4.58 -4.66; Ta -4.23 3.57 6.64; Si 0.60 -7.32 -4.58; Ti -5.38 1.60 -6.70; Si 1.80 -5.25 -6.78; Si 4.07 -3.94 -6.79; Ta -0.55 0.28 8.88; Ta -6.34 4.53 4.36; Si -0.70 0.19 -8.92; Ti 1.66 1.62 -8.77; Si 1.76 -1.15 -8.91; Ta 5.85 -2.70 6.64; Ta 0.89 -2.24 8.95; Ta 1.55 -6.35 6.58; Ti -0.63 -2.55 -8.96; Si -2.98 -1.14 -8.80; Ti -2.93 1.58 -8.76; Ti -3.06 5.76 -6.77; Si -0.57 3.01 -8.94; Ta 2.33 0.79 9.14; Ta -2.12 2.61 8.87; Ti -0.62 -6.67 -6.74; Ta -1.88 -2.83 8.93; Ta 0.73 3.32 9.01; Ta -3.40 -0.43 9.01; Si -5.47 4.37 -6.70; Si 4.14 0.20 -8.77; Ta -2.77 6.64 6.59; Ta 0.05 7.18 6.61; Ta 3.74 -1.79 8.93; Si -0.65 7.13 -6.79; Si 1.72 -3.94 -8.99; Si 1.70 4.34 -8.82; Ta 2.27 -4.75 8.55; Ti 4.12 -2.51 -8.90; Si -3.04 4.35 -8.91; Si -0.54 -5.30 -8.90; Ta -0.54 -5.21 9.00; Ta -0.79 5.72 8.92; Ta -5.01 2.08 9.14; Ti -0.64 5.76 -8.98; Si -5.40 3.01 -8.77; Ta -3.56 5.12 8.95; Ti 0.49 -0.62 -11.02; Si 2.90 0.87 -10.67; Ta 5.08 -4.30 8.99; Si -0.06 1.89 11.03; Si 4.21 -5.26 -8.98; Ti 1.80 -6.68 -8.89; Si -2.61 1.01 11.03; Si -2.11 -1.86 -11.11; Si -0.13 -3.47 11.05; Si 2.94 -1.76 -11.13; Si -4.17 2.32 -10.67; Si 6.47 -3.90 -8.92; Ti -1.76 3.81 -11.02; Ta 0.80 -7.72 8.93; Ti 2.93 3.66 -10.91; Ti 5.29 -0.37 -10.99; Si 0.85 5.05 -11.13; Ti 2.97 -4.60 -11.14; Si 5.29 -3.06 -11.07; Si 0.65 -6.15 -11.06; Si -4.21 4.95 -11.13; Si -2.52 6.37 11.04; Ti 0.57 7.69 -10.99"}, "run_times": ["relaxations with the learned potential PET-MAD, which propose the guest's sites, 2 runs (96 to 168 atoms): 114 to 456 s each on 16 vCPUs (AMD EPYC).", "r²SCAN relaxation, 16 runs (96 to 168 atoms): 57 to 821 s each on 8 vCPUs (AMD EPYC, Intel Xeon).", "r²SCAN single point, with a search for lower electronic states, in the DFT code, 2 runs (96 atoms): 237 to 284 s each on 8 vCPUs (AMD EPYC).", "PBEsol stresses of the perfect crystal, for its lattice, in the DFT code (6 atoms): 76 s on 16 vCPUs (AMD EPYC).", "PBEsol single point, with a search for lower electronic states, in the DFT code, 2 runs (96 atoms): 220 to 263 s each on 8 vCPUs (AMD EPYC).", "RPBE stresses of the perfect crystal, for its lattice, in the DFT code (6 atoms): 59 s on 16 vCPUs (AMD EPYC).", "RPBE single point, with a search for lower electronic states, in the DFT code, 2 runs (96 atoms): 164 to 276 s each on 8 vCPUs (Intel Xeon).", "r²SCAN single point, with a search for lower electronic states, in the DFT code (168 atoms): 42 s on one H200.", "r²SCAN single point, with a search for lower electronic states, in the DFT code, 7 runs (168 atoms): 733 to 2,209 s each on 16 vCPUs (AMD EPYC, AMD EPYC 9755, Intel Xeon).", "PBEsol single point, with a search for lower electronic states, in the DFT code (168 atoms): 24 s on one H100.", "PBEsol single point, with a search for lower electronic states, in the DFT code (168 atoms): 30 s on one H200.", "RPBE single point, with a search for lower electronic states, in the DFT code (168 atoms): 23 s on one H100.", "RPBE single point, with a search for lower electronic states, in the DFT code (168 atoms): 22 s on one H200."]}